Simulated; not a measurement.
{"title": "A matched pair for the selective deposition of Ru: RuO₄, with no inhibitor, on NH-covered TiN and on SiO₂", "precursor": "RuO₄ [ruthenium tetroxide]", "co-reactant": "H₂ [hydrogen]", "series": ["Selective deposition: RuO₄ [ruthenium tetroxide], with no inhibitor, on two surfaces. The first is each member in turn, and the second is amorphous SiO₂ with 4.1 OH per nm²", "Selective deposition: each precursor, with no inhibitor, on two surfaces. The first is TiN(111), with a full layer of NH in the places of the next N, and the second is amorphous SiO₂ with 4.1 OH per nm²"], "method": "Plane-wave PAW DFT, on periodic slabs. Learned potentials quenched any glass and proposed the poses and paths, and r²SCAN+rVV10 refined the lowest, so it gives the structures, bond lengths and charges. The other functionals' energies are single points on those structures, with hybrids only where the slab has a gap. A lower pose or path may exist, and only a few sorts of first reaction were searched.", "known_errors": "Such calculations failed our test of whether they predict a measured selectivity. A kinetic rule, which we fixed beforehand, turned their energies into a call of growth on one surface, on the other, or with no selectivity. It was right for 22 of 50 published cases (44%), where always saying “no selectivity” is right for 25. Of the 25 selective cases it got 6 and had 3 backwards, and it called 9 of the other 25 selective. Where all the functionals agreed it was right for 19 of 38. On 24 further cases it got 11, as does that same guess. This tests the slabs, the energies and that rule together, and says nothing of any one energy's accuracy. The simpler comparisons of rates that are given here weren't tested themselves, and neither they nor the methods' agreement should be read as a forecast of whether or where a film grows. Each surface is one small, ideal patch, which is taken to stay as it is. A rate is that of the most reactive site that was found, however scarce, so a face with few such sites can seem as reactive as one with many. Steps, grain boundaries, dirt, later reactions, the precursor's decomposition in the gas and the growth of nuclei are left out, so a ratio of first steps' rates isn't a film's selectivity. This method's transition states missed our check against measurements: r²SCAN+rVV10 put 18 of 19, mostly of small molecules on silicon and metals, lower against the gas than experiments do, and was off by 0.38 eV on average (76% of their mean size, or 3.7 decades in a rate at 250 °C), and rev-vdW-DF2 by 0.30 eV (59%). A second check judged r²SCAN+rVV10's mean errors by pass marks that we fixed beforehand. Its measurements are mostly of small molecules, and its desorptions mostly of weakly bound ones, near 200 K. The 55 free-energy barriers to desorption from metals were 22% off, mostly too high, which passes, but is no better than guessing one value for all (rev-vdW-DF2 was 30% off, mostly too low, and misses). Without Au and Ag r²SCAN+rVV10's error is 32%, which would miss. The 31 on bare oxides and graphite were 18% off, which passes (rev-vdW-DF2 was 29% off, and misses). The 20 prefactors of desorption were 1.5 decades off, mostly too high, which only just passes, but is no better than guessing one value for all. The 16 free-energy barriers to a first reaction on metals were 26% off, mostly too low, which misses (rev-vdW-DF2 was 26% off, mostly too low, and misses). The 14 free-energy barriers to a layer's decomposition on metals were 51% off, mostly too high, which misses, and is no better than guessing one value for all (rev-vdW-DF2 was 50% off, and misses). The worst was four times too high, in a perfect layer that left its fragments no free site, and 3 more layers gave no value. The 10 chances that a precursor reacts at a collision were 4.2 decades off, too high in 8, which misses, and is no better than guessing one value for all (rev-vdW-DF2 was 4.0 decades off, too high in 8, and misses). About half of those references are our estimates from the dose that saturates a face, whereas the calculation is for its best site. The 12 chances that H₂ or CH₄ reacts at a collision with a metal were 1.6 decades off, too high in 12, which passes (rev-vdW-DF2 was 1.0 decades off, too high in 10, and passes). The 43 full layers' densities were 27% off, which misses. On metals the outcome was right for 42 of 43 molecules that react on heating, and 18 of 27 that leave whole, which misses. Another 5 of its slowest cases hadn't ended. No rate was checked for a precursor of Mo, Ru or Hf, on a native oxide, or for any precursor on a layer. The SiO₂ slab isn't in its lowest form. The values here count from the slab as it was prepared, unless they say otherwise.", "definitions": "Energies are electronic ones, in eV, with no zero-point term. A binding energy, a top and a reaction energy count from the surface and the molecule apart, and are negative where they lie lower. A reaction's top is its highest saddle, or what stands in for one, and its products may lie higher still. Its barrier is that top above the whole molecule's bound state, as it's given. No barrier was searched between that state and the gas or a path's start, so the desorption barrier is taken as the binding's size. A reaction's values are those of the site where its path was followed, and its product may lie lower at another. A table of the fastest reaction's rates takes each method's own fastest at each temperature. A star marks what is bound to the surface, and ·H a molecule or ligand that has taken up a hydrogen.", "rates": {"about": "Rates are by transition-state theory, from each named method's energies on r²SCAN+rVV10's structures, with a value for each temperature. The spread is the range of the methods' logarithms. rev-vdW-DF2 and optB88-vdW are close kin, so their agreement shows little. Gases are ideal, with their translation, rigid rotation, symmetry number and spin. Calculated vibrations are r²SCAN+rVV10's harmonic ones, of the whole molecule and of the surface's light atoms that it engages. A small imaginary one counts as real, and any under 50 cm⁻¹ is raised to that. Every site is taken to cover 0.2 nm², to match the calculated one, to ignore its neighbours and to trap each molecule that strikes it while it's empty. Desorption follows from that by detailed balance. “At once” marks a constant over kT/h, about 10¹³ s⁻¹, where this theory fails and no spread is given. A reaction's rate is how fast an unreacted site is converted for good, if that were its only reaction. A product can fall back until its by-product leaves, or until a further step uses it up, which is assumed to take a second. Only the time that a site spends unreacted is counted, so a rate can exceed that step's. The rate includes the wait for a molecule, so it can't exceed the collisions, and methods that all reach that limit may still differ on the barrier. Tunnelling, other conformers and a weakly bound molecule's free gliding are left out, so the spread isn't the whole error. These are single steps on an ideal face, and not rates of growth.", "celsius": [150, 250, 350], "pressures_Pa": {"precursor": 10, "co-reactant": 100}}, "surfaces": {"NH-covered TiN": {"is": "TiN(111), with a full layer of NH in the places of the next N", "note": "The full, ordered layer is an idealised ending.", "work_function_eV": {"r²SCAN+rVV10": 2.49}}, "SiO₂": {"is": "amorphous SiO₂ with 4.1 OH per nm²", "note": "This is one patch of 1.5 nm² of one glass, whose sites differ from each other and from other patches'. It has strained small rings, and hollows about 5 Å deep.", "slab's_band_edges_from_the_vacuum_eV": {"r²SCAN+rVV10": {"highest_filled": -8.15, "lowest_empty": -1.93}, "HSE06-D3(BJ)": {"highest_filled": -9.09, "lowest_empty": -1.75}}}}, "precursor_on_the_clean_surfaces": {"NH-covered TiN": {"cell": "0.93 nm², 120 atoms before the gas, 3×3 k-points and 540 eV", "doubts": ["Some of these results are doubtful; see the notes after them."], "whole_molecule": {"held_by": "2 bonds between its O and the face's Ti and 1 hydrogen bond between its O and the face's H", "shortest_distances_Å": {"its O to the face's Ti": 1.92, "its O to the face's H": 2.17}, "its_most_stretched_bond": "Ru–O, by 11%", "bader_charge_of_the_bound_molecule_e": -1.43, "binding_energy_eV": {"r²SCAN+rVV10": -2.79, "rev-vdW-DF2": -2.1, "optB88-vdW": -2.45, "spread": "0.69 eV (25%)"}, "vibrations": "calculated", "desorption": {"log10_prefactor_per_second_at_250_C": 16.4, "log10_rate_constant_per_second": {"r²SCAN+rVV10": [-15.6, -9.5, -5.4], "rev-vdW-DF2": [-7.4, -2.8, 0.3], "optB88-vdW": [-11.6, -6.2, -2.6], "spread": [8.2, 6.7, 5.7]}}}, "fastest_reaction_by_r²SCAN+rVV10_at_250_C": {"equation": "N–H* + RuO₄ → N–RuO₃(OH)*", "doubts": ["Some of these results are doubtful; see the notes after them."], "sort": "addition of the face's N–H to its oxo ligand", "lengths_at_its_top_Å": {"N–H, parting": 1.16, "H–O, forming": 1.38, "Ru–N, forming": 3.5}, "bader_charge_of_the_gas's_atoms_at_its_end_e": -2.15, "barrier_eV": {"r²SCAN+rVV10": 0.67, "rev-vdW-DF2": 0.91, "optB88-vdW": 0.76, "spread": "0.24 eV (36%)"}, "top_eV": {"r²SCAN+rVV10": -2.11, "rev-vdW-DF2": -1.18, "optB88-vdW": -1.69, "spread": "0.93 eV (44%)"}, "reaction_energy_eV": {"r²SCAN+rVV10": -3.16, "rev-vdW-DF2": -2.22, "optB88-vdW": -2.72, "spread": "0.94 eV (30%)"}, "vibrations": "calculated", "log10_prefactor_per_second_at_250_C": 12.2, "notes_on_the_results": {"doubts": ["By r²SCAN+rVV10 at 250 °C its product mostly falls back, so its rate rests on the assumed further step, and would be higher if that is quicker.", "Its reaction energy is that of a lower form of the product, to which no way was calculated."]}}, "log10_rate_of_the_fastest_reaction_per_site_per_second": {"r²SCAN+rVV10": [3.0], "rev-vdW-DF2": [0.8, 0.5, 0.3], "optB88-vdW": [2.6, 2.0, 1.6]}, "other_reactions": [{"equation": "N–H* + RuO₄ → N* and (RuO₄·H)*", "r²SCAN+rVV10": {"top_eV": -2.32, "reaction_energy_eV": -2.83}, "notes_on_the_results": {"doubts": ["At 250 °C its product mostly falls back."]}}], "notes_on_the_results": {"doubts": ["The face has rearranged under the bound molecule, in that 3 of its Ti–N bonds parted. The binding includes that, and no barrier to it was searched for.", "The single point of the bound molecule has a force of 0.12 eV/Å, where the run that made its structure had 0.03."]}}, "SiO₂": {"cell": "1.45 nm², 101 atoms before the gas, 1×1 k-points and 540 eV", "whole_molecule": {"held_by": "no bond or hydrogen bond, going by distances", "shortest_distances_Å": {"its Ru to the face's O": 3.24}, "bader_charge_of_the_bound_molecule_e": -0.02, "binding_energy_eV": {"r²SCAN+rVV10": -0.64, "rev-vdW-DF2": -0.49, "optB88-vdW": -0.7, "HSE06-D3(BJ)": -0.7, "ωB97M-V": -0.62, "spread": "0.21 eV (33%)"}, "vibrations": "calculated", "desorption": {"log10_prefactor_per_second_at_250_C": 15.2, "log10_rate_constant_per_second": {"r²SCAN+rVV10": [8.9, 10.1, 10.9], "rev-vdW-DF2": [10.6, 11.5, 12.1], "optB88-vdW": [8.2, 9.5, 10.4], "HSE06-D3(BJ)": [8.2, 9.6, 10.5], "ωB97M-V": [9.1, 10.3, 11.1], "spread": [2.0, 1.7]}}}, "fastest_reaction_by_r²SCAN+rVV10_at_250_C": {"equation": "O–H* + RuO₄ → O–RuO₃(OH)*", "doubts": ["Some of these results are doubtful; see the notes after them."], "sort": "addition of the face's O–H to its oxo ligand", "lengths_at_its_top_Å": {"O–H, parting": 1.39, "H–O, forming": 1.07, "Ru–O, forming": 2.22}, "bader_charge_of_the_gas's_atoms_at_its_end_e": -0.1, "barrier_eV": {"r²SCAN+rVV10": 1.28, "rev-vdW-DF2": 1.2, "optB88-vdW": 1.24, "HSE06-D3(BJ)": 1.5, "ωB97M-V": 1.59, "spread": "0.39 eV (30%)"}, "top_eV": {"r²SCAN+rVV10": 0.64, "rev-vdW-DF2": 0.71, "optB88-vdW": 0.53, "HSE06-D3(BJ)": 0.81, "ωB97M-V": 0.97, "spread": "0.44 eV (69%)"}, "reaction_energy_eV": {"r²SCAN+rVV10": 0.51, "rev-vdW-DF2": 0.62, "optB88-vdW": 0.41, "HSE06-D3(BJ)": 0.64, "ωB97M-V": 0.67, "spread": "0.26 eV (51%)"}, "vibrations": "calculated", "log10_prefactor_per_second_at_250_C": 11.0, "notes_on_the_results": {"doubts": ["By r²SCAN+rVV10 at 250 °C its product mostly falls back, so its rate rests on the assumed further step, and would be higher if that is quicker."]}}, "log10_rate_of_the_fastest_reaction_per_site_per_second": {"r²SCAN+rVV10": [-19.1, -17.8, -16.9], "rev-vdW-DF2": [-20.4, -18.8, -17.7], "optB88-vdW": [-17.9, -16.8, -16.0], "HSE06-D3(BJ)": [-20.7, -19.1, -17.9], "ωB97M-V": [-21.1, -19.4, -18.2], "spread": [3.2, 2.6, 2.2]}}}, "co_reactant_on_the_clean_surface": {"NH-covered TiN": {"cell": "0.93 nm², 120 atoms before the gas, 3×3 k-points and 540 eV", "whole_molecule": {"held_by": "no bond or hydrogen bond, going by distances", "shortest_distances_Å": {"its H to the face's H": 2.31}, "bader_charge_of_the_bound_molecule_e": 0.0, "binding_energy_eV": {"r²SCAN+rVV10": -0.06, "rev-vdW-DF2": -0.06, "optB88-vdW": -0.07, "spread": "0.01 eV"}, "vibrations": "calculated", "desorption": {"log10_rate_constant_per_second": {"r²SCAN+rVV10": ["at once", "at once", 13.0], "rev-vdW-DF2": ["at once", 13.0, 13.0], "optB88-vdW": [12.9, 12.9, 12.8], "spread": [null, null, 0.2]}}}, "reactions": "None was found, of the sorts that are searched."}}, "comparison": {"about": "These are calculated steps on ideal slabs, and no forecast of whether or where a film grows, even where the methods agree. A rule that we built on such steps called 22 of 50 published cases of selective deposition rightly (44%), where always saying “no selectivity” gets 25. What follows comes from the same states as the rates above. The precursor's uptake is how often an empty site gains it for at least a second. Where the bound molecule stays that long, every collision is assumed to count, less any that a calculated saddle before that state turns back. Otherwise it's the collisions times the chance of its likeliest reaction that leaves its central atom there. It has a range where a product can fall back or carry that atom off, or where the whole molecule, if it ignored its neighbours, would fill most sites but leaves within a second, as the further step that uses that state up takes a second or no time. Where r²SCAN+rVV10 has a by-product leave within that second, its calculated exit is the further step, and gives no range.", "log10_of_the_precursor's_uptake_on_NH-covered TiN_over_that_on_SiO₂": {"r²SCAN+rVV10": ["11.3 to 23.4", "10.0 to 22.0", "9.1 to 21.1"], "rev-vdW-DF2": ["12.2 to 24.7", "10.7 to 23.1", "9.4 to 21.7"], "optB88-vdW": ["10.1 to 22.2", "9.0 to 21.1", "8.2 to 20.3"], "spread": [2.5, 2.0, 1.4]}, "at_250_C": "By r²SCAN+rVV10, on NH-covered TiN the precursor binds by 2.8 eV and stays, and is assumed to be taken up at every collision, which is an upper limit, as any barrier on its way in is left out. On NH-covered TiN the face has to rearrange to reach its bound state. On SiO₂ the precursor is taken up by reacting (O–H* + RuO₄ → O–RuO₃(OH)*), at under 10^-10 s⁻¹, or at about 10^-6 s⁻¹ if that product, which can fall back, is used up at once. Its calculated uptake is at least tenfold faster on NH-covered TiN by all 3 methods."}, "run_times": {"about": "Measured hours of all the calculations that this pair draws on, most of which other records share. A card is a GPU.", "programs": ["dft", "dft", "PET-MAD-S 1.6.0", "dft-python", "simple-dftd3 1.7"], "r²SCAN+rVV10": {"core_hours": 763.98}, "rev-vdW-DF2": {"core_hours": 42.82}, "optB88-vdW": {"core_hours": 61.97}, "HSE06-D3(BJ)": {"core_hours": 0.04, "card_hours": 0.03}, "ωB97M-V": {"core_hours": 0.08, "card_hours": 0.05}, "searches, and other runs": {"core_hours": 141.51, "card_hours": 0.03}}}